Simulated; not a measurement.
{"formula": "Cu2PuBr6", "space_group": "P2_1/c", "property": "magnetic ground state among collinear orders", "method": {"name": "r²SCAN+rVV10", "program": "dft", "known_error": "On compounds of Ce, Yb and the actinides in our tests, it told rightly whether a magnet has a net moment or is an antiferromagnet in 29 of 41, and gave moments to 30 of 43 that have no magnetic order."}, "notes": ["The moments are spins alone, and a site's is that within a sphere whose radius is about 0.4 of its atom's shortest bond.", "A label such as Br1 counts that element's sites, in the structure's order.", "The values with spin–orbit coupling rest on a further run, with no atom moved and the spins started along c. All the others leave it out. A small change in an actinide's spin doesn't show that the coupling matters little.", "r²SCAN binds monovalent Cu in halides too weakly against divalent Cu and the metal, by 0.3 to 0.5 eV for each Cu atom in our tests against measurement. So it makes the real CuCl, CuBr and CuI unstable, and halides with less Cu too stable.", "A partly filled 5f shell has several states in r²SCAN, and a calculation can end in one that is up to 0.1 eV per atom above the lowest, with another gap and another ranking of the magnetic orders.", "The moments on plutonium are the spins alone, without the orbital moment, which opposes the spin and is usually as large or larger. The real moments on plutonium, and their order, may be quite different, or they may vanish. With five 5f electrons plutonium's real moment is about 1 μB at most, and with six it is zero, so a larger spin here doesn't mean a larger real moment.", "r²SCAN puts the filled 5f levels of plutonium too high and the empty ones too low, so the real gap may be much wider than r²SCAN's, as it was by 1.5 to 2 eV in our tests of three dioxides."], "caution": "Some of these results are doubtful; see the notes after them.", "structure": {"cell": {"a": 6.407, "b": 6.672, "c": 13.341, "beta": 117.46}, "sites": [["Cu", "4e", 0.546, 0.1479, 0.1502], ["Pu", "2a", 0, 0, 0], ["Br", "4e", 0.0632, 0.6717, 0.3253], ["Br", "4e", 0.2587, 0.1686, 0.4978], ["Br", "4e", 0.4129, 0.6814, 0.6676]], "relaxed_in": "r²SCAN+rVV10", "starting_structure": "a calculated one from the Alexandria database"}, "values": {"magnetic_order": "ferromagnetic", "kind_of_order_is_decided_in_this_method": true, "net_moment_μB_per_formula_unit": 4.0, "magnetisation_T": 0.18, "site_moments_μB": {"Cu": -0.13, "Pu": 4.27, "Br1": -0.04, "Br2": -0.04, "Br3": -0.04}, "with_spin_orbit": {"sizes_of_spin_moments_μB": {"Pu": 4.03}, "net_spin_moment_μB_per_formula_unit": 3.87}, "without_it_on_the_same_k_points": {"sizes_of_spin_moments_μB": {"Pu": 4.27}, "net_spin_moment_μB_per_formula_unit": 4.0}, "list_of_orders": [{"order": "parallel spins", "energy_meV_per_magnetic_atom": 0}, {"order": "spins opposed in none of the Pu–Pu pairs at 6.41 Å, none at 6.67 Å and half at 7.46 Å", "energy_meV_per_magnetic_atom": 2.0}, {"order": "spins opposed in none of the Pu–Pu pairs at 6.41 Å, all at 6.67 Å and half at 7.46 Å", "energy_meV_per_magnetic_atom": 2.1}, {"order": "spins opposed in half of the Pu–Pu pairs at 6.41 Å, none at 6.67 Å and none at 7.46 Å", "energy_meV_per_magnetic_atom": 3.9}, {"order": "spins opposed in all of the Pu–Pu pairs at 6.41 Å, none at 6.67 Å and all at 7.46 Å", "energy_meV_per_magnetic_atom": 4.7}]}, "ground_state": {"method": "r²SCAN+rVV10", "program": "dft", "energy_above_hull_meV_per_atom": 23}, "notes_on_the_results": {"notes": ["By their coarse meshes of k-points, the list's energies can be several meV off.", "The crystal's relaxation moved far from the starting structure.", "The crystal's strongest bonds, judged by their lengths, formed chains before its relaxation, and now form a three-dimensional network.", "This is the lowest state found from 14 collinear starts. The list's distances and energies, per Pu, are from rougher runs with fewer k-points, on the structure relaxed from parallel spins. With the full k-points, and relaxed only where that promised a gain, the best other state (spins opposed in none of the pairs at 6.41 Å, none at 6.67 Å and all at 7.46 Å) lies 4.1 meV per Pu higher. The list leaves out further states, from +4.0 up."]}}